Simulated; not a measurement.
{"formula": "TiZn", "space_group": "Pmma", "property": "optical response and colour of a metal", "method": {"name": "r²SCAN", "program": "dft", "known_error": "In our tests on 21 metals, its reflectance near 633 nm missed the measured one by 4 percentage points in the median, but by 19 to 28 in copper, TiN and AuAl₂, and in an earlier test by 38 in VN."}, "notes": ["The spectrum is that of independent particles, without local fields or spin–orbit coupling. The free electrons' damping isn't calculated, but taken as 0.1 eV. The transitions between bands are smeared by 0.1 eV, and their lifetimes, which would smooth peaks and dips, are left out.", "A reflectance is a flat surface's at normal incidence, and the colour is that of its mirror reflection in daylight. They and ε are means over polarisations. The film is free-standing and has that mean ε, and the sunlight is AM1.5G. The sphere is far smaller than the wavelength, and a value for a range is a mean over photon energy.", "These are the figures of the magnetic order that is given, and can change much with that order. The plasma energy and colour can be far off if the moments are false.", "The lowest plasmon is taken as the first energy at which ε₁ rises through zero with an ε₂ under 2, or under 5 if that zero is sharp. The strongest peak of energy loss can lie far higher. Over 8 eV ε₁ often grazes zero, so the plasmon can be many eV wide, and another zero could have counted. Its energy hasn't been tested against measurement.", "The remaining notes are on the crystal's structure and ground state.", "r²SCAN can give a metal moments that are too large, or that the real one lacks, and can choose the wrong order."], "values": {"unscreened_plasma_energy_of_free_electrons_eV": 3.44, "least_unscreened_plasma_energy_over_polarisations_eV": 2.81, "polarisation_of_plasmon_and_onset": "along a", "lowest_plasmon_eV": 14.57, "interband_onset_eV": null, "reflectance_percent": {"450 nm": 54, "550 nm": 57, "633 nm": 55, "650 nm": 54}, "permittivity_at_633_nm": {"ε1": 4.6, "ε2": 25}, "interband_ε2": {"0.5 eV": 43, "0.75 eV": 25, "1 eV": 22, "1.25 eV": 23, "1.5 eV": 24, "2 eV": 25, "3 eV": 13, "5 eV": 5.6}, "colour_CIELAB": {"L*": 80, "a*": -2, "b*": 2, "C*": 3}, "sunlight_absorbed_by_an_opaque_piece_percent": 45, "daylight_through_a_10_nm_film_percent": 19, "width_of_hyperbolic_range_eV": 0.0, "absorption_of_a_small_sphere_in_water_um2_per_um3": {"400 to 700 nm": 15, "700 to 1350 nm": 4.8}, "mean_interband_ε2_from_800_to_2500_nm": 26}, "structure": {"cell": {"a": 4.458, "b": 2.929, "c": 4.742}, "sites": [["Ti", "2e", 0.25, 0, 0.1786], ["Zn", "2f", 0.25, 0.5, 0.6717]], "relaxed_in": "r²SCAN", "starting_structure": "a calculated one from the Open Quantum Materials Database"}, "ground_state": {"method": "r²SCAN", "program": "dft", "energy_above_hull_meV_per_atom": 25, "magnetic_order": "antiferromagnetic"}, "notes_on_the_results": {"notes": ["The free electrons' plasma energy is 3.44 eV (4.0 along a, 3.5 along b and 2.8 along c). The plasmon is given for light polarised along a, where the crystal conducts best. That polarisation's ε₁ first rises through zero at 0.90 eV, but with an ε₂ of 21 that is too damped to count as a plasmon. The lowest zero that is sharp, or has little loss, is the plasmon at 14.57 eV.", "Up to 8 eV, the mean ε₂ of the transitions between bands has a local peak of 11 at 6.4 eV. For light polarised along a, the ε₂ of the transitions between bands is already over 1 at 0.3 eV, the lowest energy that is looked at, so no onset is given. A clear window, in which it stays under 1 just above the plasmon, is looked for only where the plasmon lies under 5 eV.", "At 633 nm, depending on the polarisation, it reflects 55% along a, 56% along b and 53% along c, a contrast of 3 points.", "Between 0.5 and 5 eV, a small sphere of it in water absorbs with its most prominent peak at 4.72 eV, where its cross-section for each volume is 63 μm² per μm³ and ε is −1.4 + 6.2i for the polarisation that absorbs most. The sphere's plasmon needs ε₁ near −3.5 and a small ε₂.", "From 6.23 eV to 6.78 eV, ε₁ is negative for one polarisation and positive for another, and that is the widest of several such stretches. But to count as hyperbolic it has to be larger in size than ε₂ in both, and no such range is 0.05 eV wide. Within that stretch it comes nearest at 6.42 eV, where ε is −1.3 + 11i along a, −1.8 + 14i along b and 1.2 + 8.6i along c.", "The remaining notes are on the crystal's structure and ground state.", "The crystal lies 25 meV per atom above another structure of this formula, one built by analogy with a form of TiHg, in space group P4/mmm."]}, "run_times": {"this_property": ["r²SCAN single point with independent-particle optics (8 atoms, 1,700 k-points, 850-point k-mesh for the optics, 108 bands, k·p interpolation between the k-points, spin-polarised): 1.8 min on 16 vCPUs (Intel Xeon)."]}}